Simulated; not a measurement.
{"formula": "LuVF6", "space_group": "C2/m", "property": "band gap", "method": {"name": "HSE06, without phonons or spin–orbit coupling", "program": "dft", "known_error": "In our tests on 44 magnetic insulators of 3d metals, HSE06 missed the measured gap, mostly an edge of absorption, by 0.7 eV on average, and was usually too wide."}, "notes": ["The least direct gap is taken within one spin.", "Excitations within a partly filled d shell can absorb light far below this gap.", "HSE06 with spin–orbit coupling isn't set up here for magnets.", "Spin–orbit coupling, which is left out, may change this gap.", "Coordinates of k are in the reciprocal axes of the conventional cell.", "The remaining notes are on the crystal's structure and ground state.", "r²SCAN+U can choose the wrong magnetic order, or give one to a crystal that really has none."], "caution": "The crystal's structure or ground state is in some doubt; see the notes after the results.", "values": {"band_gap_eV": 3.55, "gap_type": "indirect", "valence_top_at": "zone-boundary point k = (1, 0, 0)", "conduction_bottom_at": "Γ", "least_direct_gap_eV": 3.64, "least_direct_gap_at": "zone-boundary point k = (1, 0, 0)", "band_gap_with_spin_orbit_eV": null, "sizes_of_the_largest_moments_within_atomic_spheres_μB": {"V": 1.55}}, "structure": {"cell": {"a": 9.748, "b": 5.762, "c": 5.627, "beta": 125.08}, "sites": [["Lu", "2a", 0, 0, 0], ["V", "2d", 0, 0.5, 0.5], ["F", "4i", 0.262, 0, 0.3347], ["F", "8j", 0.0365, 0.2617, 0.7743]], "relaxed_in": "r²SCAN+U (U = 1 eV on V)", "starting_structure": "a calculated one from the Alexandria database"}, "ground_state": {"method": "r²SCAN+U", "program": "dft", "energy_above_hull_meV_per_atom": 39, "band_gap_eV": 1.73, "magnetic_order": "ferromagnetic", "kind_of_order_is_decided_in_this_method": false}, "notes_on_the_results": {"notes": ["Both edges belong to the majority spin.", "The remaining notes are on the crystal's structure and ground state.", "The magnetic order is undecided, since the lowest states are too close to rank with confidence.", "The gap depends on the order: in r²SCAN+U and on the same k-points, another state, with opposed spins and no net moment, has a gap that is 0.09 eV wider."]}, "run_times": {"this_property": ["HSE06 single point with band energies (8 atoms, 60 k-points, bands at 4 k-points, spin-polarised): 30 s on 16 vCPUs (AMD EPYC)."]}}